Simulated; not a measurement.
{"formula": "MoO3", "space_group": "P6_3/m", "property": "point defect", "of": {"defect": "interstitial H"}, "method": {"name": "HSE06 supercell at one k-point, with the atoms held where r²SCAN left them after a search in PBEsol, and corrected for its size", "program": "VASP 6.6.1, with our DFT code for the band gap and the permittivities, and pydefect 0.10.1 for the correction"}, "notes": ["Charges from +1 to −1 were calculated, in a supercell of 72 atoms whose images lie 10.7 Å apart. There, at one mean-value k-point, away from Γ, VASP relaxed eleven defect structures with PBEsol, and then, with r²SCAN, the best at each charge that the defect held. A relaxation stops, often at its first step in the second functional, once it is predicted to gain under 4 meV more in the first or 8 meV in the second, and that gain is counted. One that runs out of steps may have up to 50 meV left. The size correction (after Kumagai and Oba) uses a static permittivity of 7.7 to 15.1 by axis.", "Only its likeliest places were calculated, so a lower one may have been missed. Only the nearest neighbours are listed, so longer bonds may be left out.", "In such a compound of Mo, HSE06's gap may be too wide as well as too narrow, and the levels' depths err with it.", "The remaining notes are on the crystal's structure and ground state.", "In a wide-gap oxide of Ti, V, Nb, Ta, Mo or W, the gap in r²SCAN is typically 0 to 15% below the measured edge of absorption, by our tests."], "caution": "Some of these results are doubtful; see the notes after them.", "values": {"host_band_gap_eV": 4.32, "transition_levels": [{"charges": "+1/0", "above_valence_band_eV": 3.15, "below_conduction_band_eV": 1.17}]}, "structure": {"cell": {"a": 10.745, "c": 3.692}, "sites": [["Mo", "6h", 0.1086, 0.461, 0.25], ["O", "6h", 0.0141, 0.2818, 0.25], ["O", "6h", 0.2153, 0.7155, 0.25], ["O", "6h", 0.5013, 0.422, 0.25]], "relaxed_in": "r²SCAN", "starting_structure": "a calculated one from the Open Quantum Materials Database"}, "ground_state": {"method": "r²SCAN", "program": "our DFT code", "energy_above_hull_meV_per_atom": 45, "magnetic_order": "none"}, "notes_on_the_results": {"notes": ["VASP then ran HSE06 on two of the defect's structures and on the perfect cell, with the atoms held. Those are the states that were stable in r²SCAN or might become so, and the hybrid hasn't tested any other charge. The valence-band top is the perfect cell's highest level, moved by r²SCAN's step from its k-point to the true top, and the gap of 4.3 eV is HSE06's by our DFT code.", "As the Fermi level rises through the gap, the defect's charge goes from +1 to 0. (+1/0) lies 3.15 eV above the valence-band top and 1.17 eV below the conduction-band bottom. No negative state was found to be stable in the gap.", "Counting from the valence-band top, the study from r²SCAN's energies, in the same gap, has (+1/0) at 3.30 eV.", "At a charge of +1, it has 1 O at 0.98 Å. At a charge of 0, with one unpaired electron and 79% of the atoms' spin on one Mo, it has 1 O at 1.00 Å.", "At a charge of 0, HSE06 leaves a force of 0.7 eV/Å, net of any in the perfect cell, on an atom, so that state might gain up to some tenths of an eV by relaxing.", "The remaining notes are on the crystal's structure and ground state.", "The crystal lies 45 meV per atom above another structure of this formula, one from the Materials Project in space group P2_1/c.", "Another structure of this formula, a measured one (COD 9014987) in space group Pnma, lies 17 meV per atom below the crystal."], "on_the_method": {"known_error": "This sort of defect wasn't checked systematically, but donors' levels deeper than 0.1 eV were 0.3 eV from measured ones on average, and anion vacancies' 0.5 eV."}}, "run_times": {"this_property": ["Our DFT code, r²SCAN single point (24 atoms, 54 k-points): 16 s on 4 vCPUs (Intel Xeon).", "Our DFT code, HSE06 single point with band energies, 2 runs (24 atoms, 20 k-points): 56 s (bands at 1 k-point) and 1.8 min (bands at 2 k-points) on 16 vCPUs (Intel Xeon).", "Our DFT code, r²SCAN single point with band energies (24 atoms, 72 k-points, bands at 4 k-points): 12 s on 4 vCPUs (Intel Xeon).", "Our DFT code, r²SCAN DFPT Γ-point phonons, permittivity and Born charges with their ground state (24 atoms, 54 k-points, further k-points of its own for the field's response): 58 s on 16 vCPUs (AMD EPYC).", "pydefect, finite-size charge corrections, 12 runs: 2 to 4 s each on 4 vCPUs (Intel Xeon), summing to 26 s.", "Its runs, timed or not, include those on the perfect crystal, and the semilocal search for the defect's structures."]}}